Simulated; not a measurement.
{"formula": "Y2MnFeGe2C", "space_group": "Cm", "property": "orbital make-up of the electronic states", "method": {"name": "r²SCAN, with Löwdin's projections of the states", "program": "our DFT code", "known_error": "In our tests on 61 crystals, our DFT code and VASP agreed within 0.05 eV on a centre and 1 point on a share nine times in ten, but another choice of orbitals often changes a share by 10 to 60% of itself, and typically moves a centre by 0.1 eV, or by 0.3 for an early metal's d and 0.7 for a metal's p."}, "notes": ["Our DFT code projects the states on free atoms' orbitals, made orthogonal by Löwdin's method, and our own script averages over energy, so counts and shares are approximate.", "A shell's centre is the mean energy of the middle 80% of its filled states, over all its element's atoms, and its marks are the means around their 10% and 90% points. Its count includes its share of the bonds, so a formally empty shell has one too.", "Energies are from the Fermi level, and states are counted down to −12 eV, or −17 for Y 4d, Ge 4s, Ge 4p and C 2p. A shell may have gaps between its marks, so its centre is a mean and needn't be a level. Weight in a distant band can pull a mark far out, and the centre too.", "Densities of states are of both spins, and are converged to about 5%, except beside narrow peaks and in dips. Those at the Fermi level are averaged over about 0.1 eV, so beside a steep edge they take in its tail.", "The rest of the states lies in shells that aren't named, such as most elements' outer s, or in no orbital, as between the atoms. Most metals' empty p shells aren't projected on, so their neighbours' counts and shares take in part of that weight.", "The d shell of Y is wide enough to take in part of the neighbours' states, so its weight in the filled states and at the Fermi level can be too high.", "The remaining notes are on the crystal's structure and ground state.", "r²SCAN puts the magnetic metals Cr, Fe and Co too low in energy beside many of their compounds, so one that has been made can seem unstable, most of all where that element is among its competing phases.", "r²SCAN can give a metal moments that are too large, or that the real one lacks, and can choose the wrong order."], "caution": "The crystal's structure or ground state is in some doubt; see the notes after the results.", "structure": {"cell": {"a": 10.893, "b": 3.963, "c": 6.926, "beta": 127.74}, "sites": [["Y", "2a", 0, 0, 0], ["Y", "2a", 0.121, 0, 0.5745], ["Mn", "2a", 0.3629, 0, 0.1981], ["Fe", "2a", 0.7578, 0, 0.3731], ["Ge", "2a", 0.4024, 0, 0.5905], ["Ge", "2a", 0.7086, 0, 0.974], ["C", "2a", 0.5643, 0, 0.2903]], "relaxed_in": "r²SCAN", "starting_structure": "a calculated one from the Open Quantum Materials Database"}, "values": {"filled_shells": {"Y 4d": {"electrons_per_atom": 2.1, "centre_eV": null, "lower_mark_eV": null, "upper_mark_eV": -0.6}, "Mn 3d": {"electrons_per_atom": 5.7, "centre_eV": -2.78, "lower_mark_eV": -4.6, "upper_mark_eV": -0.9}, "Fe 3d": {"electrons_per_atom": 6.7, "centre_eV": -2.59, "lower_mark_eV": -4.5, "upper_mark_eV": -0.6}, "Ge 4s": {"electrons_per_atom": 1.4, "centre_eV": -9.15, "lower_mark_eV": -10.3, "upper_mark_eV": -5.5}, "Ge 4p": {"electrons_per_atom": 3.2, "centre_eV": -3.09, "lower_mark_eV": -5.5, "upper_mark_eV": -1.1}, "C 2p": {"electrons_per_atom": 3.4, "centre_eV": -3.5, "lower_mark_eV": -4.9, "upper_mark_eV": -1.4}}, "states_at_the_fermi_level_per_eV_per_atom": 0.41, "mean_states_per_eV_per_atom_in_ranges_from_the_fermi_level": {"−1.5 to 0 eV": 0.54, "−0.3 to 0 eV": 0.41, "0 to 0.3 eV": 0.4, "0 to 1.5 eV": 0.55}, "shares_at_the_fermi_level_percent": {"Fe 3d": 31, "Y 4d": 26, "Mn 3d": 18, "Ge 4p": 14, "C 2p": 4, "Ge 4s": 1, "the rest": 6}, "states_at_the_fermi_level_per_eV_per_atom_of_its_element": {"Y 4d": 0.38, "Mn 3d": 0.53, "Fe 3d": 0.88, "Ge 4s": 0.015, "Ge 4p": 0.19, "C 2p": 0.11}}, "ground_state": {"method": "r²SCAN", "program": "our DFT code", "energy_above_hull_meV_per_atom": 15, "magnetic_order": "ferrimagnetic", "kind_of_order_is_decided_in_this_method": false}, "notes_on_the_results": {"notes": ["Part of Y 4d lies far down, among the s bands, which pull its lower mark down to −8.8 eV, and can pull its centre too, which comes out at −2.92 eV, so neither is given as a value.", "Within 1.5 eV of the Fermi level the density of states, per eV and atom and averaged over about 0.1 eV, is highest (0.84) at +1.40 eV. Within 1.5 eV of the Fermi level it is lowest (0.39) at +0.15 eV.", "The remaining notes are on the crystal's structure and ground state.", "The magnetic order is undecided, since the lowest states are too close to rank with confidence."]}, "run_times": {"this_property": ["Our DFT code, r²SCAN single point with density of states (7 atoms, 10×10×10 k-mesh, 19×19×19 k-mesh for the density of states, spin-polarised): 4.1 min on 16 vCPUs (AMD EPYC)."]}}